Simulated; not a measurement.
{"formula": "C4H4CuN3O3", "space_group": "Pnma", "property": "effective masses", "method": {"name": "r²SCAN+rVV10 without spin–orbit coupling or phonons, as the bare bands' conductivity masses, averaged over each edge's carriers at 300 K", "program": "The DFT code and BoltzTraP2 26.3.1"}, "notes": ["The layers lie in the ab plane.", "A carrier's mass is the harmonic mean over directions.", "The distance to the next band is the least at one k-point, among the states within 0.1 eV of the edge.", "Coordinates of k are in the reciprocal axes of the conventional cell.", "The remaining notes are on the crystal's structure and ground state.", "r²SCAN+rVV10 puts Cu's and Ag's filled d levels too high, so such a compound's gap is typically 0.6 to 1.1 eV too narrow, and can close."], "caution": "Some of these results are doubtful; see the notes after them.", "structure": {"cell": {"a": 8.135, "b": 6.48, "c": 11.394}, "sites": [["Cu", "4c", 0.0748, 0.25, 0.1603], ["C", "8d", 0.0815, 0.1436, 0.8406], ["C", "8d", 0.1801, 0.6437, 0.0856], ["O", "4c", 0.118, 0.25, 0.3537], ["O", "4c", 0.3569, 0.25, 0.1812], ["O", "4c", 0.4447, 0.25, 0.0002], ["N", "4c", 0.4728, 0.25, 0.1068], ["N", "8d", 0.0523, 0.5341, 0.1276], ["H", "8d", 0.1889, 0.0567, 0.814], ["H", "8d", 0.215, 0.0597, 0.5524]], "relaxed_in": "r²SCAN+rVV10", "starting_structure": "a measured one from the Crystallography Open Database"}, "values": {"electron_mass_mₑ": 1.8, "electron_masses_by_direction_mₑ": {"along a": 1.6, "along c": 1.8, "along b": 2.2}, "electron_mass_within_layers_mₑ": 1.9, "electron_density_of_states_mass_mₑ": 1.8, "effective_density_of_conduction_states_at_300_K_per_cm3": 5.9e+19, "conduction_bottom_at": "Γ", "distance_to_the_next_conduction_band_eV": 0.14, "hole_mass_mₑ": 7.2, "hole_masses_by_direction_mₑ": {"along a": 3.3, "along b": 16, "along c": 19}, "hole_mass_within_layers_mₑ": 5.4, "hole_density_of_states_mass_mₑ": 10, "effective_density_of_valence_states_at_300_K_per_cm3": 8.2e+20, "valence_top_at": "near k = (0, 0.17, 0)", "distance_to_the_next_valence_band_eV": 0.0}, "ground_state": {"method": "r²SCAN+rVV10", "program": "dft", "energy_above_hull_meV_per_atom": 481, "magnetic_order": "none"}, "notes_on_the_results": {"notes": ["The valence band comes within 0.02 eV of its top at Γ too.", "HSE06 puts a band edge in another valley, so the masses may differ from these.", "The gap of these bands, 1.06 eV, is well under HSE06's with spin–orbit coupling, 2.17, so their edges may be other states than the real ones, or have other shapes.", "The remaining notes are on the crystal's structure and ground state.", "Its volume ends 5% smaller than in the measured structure from which it began. The calculation leaves out thermal and zero-point expansion."], "on_the_method": {"known_error": "We have no test on bands as narrow as its holes', whose masses depend strongly on the functional, and whose real carriers often hop as small polarons."}}, "run_times": {"this_property": ["r²SCAN+rVV10 single point with band energies, 7 runs (60 atoms, 18 k-points): from 10 s (bands at 1 k-point) to 75 s (bands at 320 k-points) on 16 vCPUs (AMD EPYC), summing to 4.7 min.", "BoltzTraP2, band interpolation and Boltzmann transport (60 atoms, 10 bands, 367 irreducible k-points): 7 s on 4 vCPUs (AMD EPYC).", "Together these used 75 vCPU-minutes."]}}